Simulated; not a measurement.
{"fragment": "MoCl5", "formula": "MoCl5", "covered_by": "H*, 12 in the cell, or 10.8 a nm²", "face": "Mo(321)", "about": "Part of a network of reactions for the thermal atomic layer deposition of Mo on itself. The slab was cut from the crystal at rev-vdW-DF2's lattice (a = 3.149 Å), and is 8.2 Å thick, with its lowest 45% of atoms held. It has narrow (110) terraces, between close-packed steps. In rev-vdW-DF2's tests of this slab with Cl, CO and an adatom, a finer k-mesh than the energies' moved an energy of adsorption by up to 0.02 eV (0.9%), a wider cell (where the site was the same) by 0.010 eV (0.5%), and more held layers by 0.007 eV (0.4%), where the percentages are of those energies' mean size.", "method": "Plane-wave PAW DFT in our DFT code. rev-vdW-DF2 made the structures and vibrations, from starts that learned potentials proposed, and r²SCAN+rVV10, optB88-vdW and RPBE are single points on those structures. optB88-vdW is close kin to rev-vdW-DF2, so their agreement shows little. RPBE has no dispersion, so it binds large fragments too weakly, to the slab and to each other. A star marks what is adsorbed. Energies are electronic, with no zero-point energy unless they say so. PET-MAD ran with D3 dispersion. The slab is Mo66, with its lowest 30 atoms held, in a cell of 1.11 nm² by 25 Å, with a dipole correction. Its k-mesh is 2×2 shifted for structures and 3×3 for energies, which are extrapolated from a Gaussian smearing of 0.2 eV. Each energy had a search for lower electronic states. rev-vdW-DF2's also tested for a magnet, and the other methods have spin only where it found one. In a bond or a structure the slab's atoms are marked (s) and the layer's (l), and z is from the slab's highest atom under the layer alone. Atoms count as bonded within 1.22 times the sum of their covalent radii plus 0.1 Å, and hollows of different stacking aren't told apart. Wavenumbers are with the slab held still, so by the reduced mass the stretch of a bond to one of its atoms is too low, by up to about half where that atom is much the lighter. The layer is held still too, so the stretch of a heavy atom's bond to one of its light atoms can be several times too low. The layer's copies are spectators, and whatever the equation names is added to them. Every structure has that same count, which stay whole on the slab but are arranged anew, and its energy is taken against the layer alone, as its own search arranged it, which needn't be the lowest way. What is added can squeeze the spectators into the rest of a small cell, which can cost more than on a wide face at this coverage. Only a metal atom that is added, bare or in a complex, may bond to spectators, and not if one of its ligands is their like. Any other bond to one counts as another species, and so as another step. Whether such a layer would form, or last at a process's temperature, isn't tested here.", "the_layer_alone_in_rev-vdW-DF2": {"copies_by_their_bonds": {"H to 3 Mo": 6, "H to 2 Mo": 6}}, "known_errors": ["Against 9 binding energies of H, O and small molecules on Ru, Rh and Ir, derived from measurements, the mean absolute error was 0.33 eV (29% of the mean size) in rev-vdW-DF2, 0.49 (43%) in r²SCAN+rVV10, 0.33 (29%) in optB88-vdW and 0.29 (25%) in RPBE. In rev-vdW-DF2, all of them were too strong. RPBE's error is mostly that of NH₃ and two alkanes, which it binds too weakly or not at all. In rev-vdW-DF2, 7 differences between them of over 0.2 eV (0.61 on average) were 25% off, and 100% had the right sign. So rev-vdW-DF2 missed our pass mark (0.2 eV and 25%, with differences under 50% off and 85% right in sign). Trends between faces are barely tested. No measured case had a halogen, a precursor or a large ligand, or was on Mo or a compound.", "In all 26 whole reactions that were checked against tabulated enthalpies (of metal halides, carbonyls and RuO₄), all four methods put the way from the gaseous precursor to the film too far uphill, by a mean 1.6 to 1.9 eV a molecule (47% to 57% of the mean size). Their spread doesn't show this error, and how it's shared among the steps is unknown.", "That check is of clean faces. Among spectators only two values were checked, water's binding among O on Ru and CO's barrier to burning among O on Rh (with 0.44 of a layer, against the measured 0.5), and the mean absolute error was 0.18 eV (20% of the mean size) in rev-vdW-DF2, 0.33 (37%) in r²SCAN+rVV10, 0.18 (21%) in optB88-vdW and 0.27 (30%) in RPBE. These are too few for a pass.", "A lower arrangement may exist. A fragment that is no step's reactant has seldom had such a start.", "Of 161 random states and tops on covered faces, a search twice as long from another seed found one lower by over 0.1 eV for 29 (18%), by 1.12 eV at most, and only a higher one for 25. It found one for 1 of the 2 that had none.", "In 14 random cases with no spin in the narrower cells, VASP's r²SCAN+rVV10 gave the saddles' heights over their two ends within 0.008 eV of this program's on average (1.0% of their mean size), and 0.04 eV at worst."], "search": "The learned potential PET-MAD relaxed 56 starts, and then 32 changes to the lowest. The starts brought the free molecule down onto the layer or into a hole in it, or took its poses from the clean face, so a lower form may lie behind a barrier. One more had DFT's state on the clean face, held while the spectators settled. Some were set aside, as it broke up (19 starts). Another learned potential relaxed the lowest again. DFT relaxed 7 of the proposed structures.", "reaction": "MoCl5(g) → MoCl5*", "its_energy_eV": {"covered": {"rev-vdW-DF2": -5.43, "r²SCAN+rVV10": -5.85, "optB88-vdW": -5.13, "RPBE": -2.93, "range": "2.92 eV, 60% of their mean size (0.72 eV without RPBE)", "signs": "agree"}, "clean": {"rev-vdW-DF2": -7.03, "r²SCAN+rVV10": -7.63, "optB88-vdW": -6.9, "RPBE": -4.84}}, "rise_from_the_clean_face_eV": {"rev-vdW-DF2": 1.6, "r²SCAN+rVV10": 1.78, "optB88-vdW": 1.77, "RPBE": 1.91, "range": "0.31 eV, 18% of their mean size (0.18 eV without RPBE)", "signs": "agree"}, "in_rev-vdW-DF2": {"bonded": "Mo to 4 Mo; Cl to 2 Mo (×3); Cl to 3 Mo", "bonded_on_the_clean_face": "Mo to 4 Mo; Cl to 2 Mo (×4)", "bonds_to_the_slab_Å": {"Mo1–Mo(s)": [2.62, 2.74, 3.0, 3.3], "Cl2–Mo(s)": [2.51, 2.62], "Cl4–Mo(s)": [2.47, 2.61, 2.98], "Cl5–Mo(s)": [2.41, 2.53], "Cl6–Mo(s)": [2.46, 2.54]}, "own_bonds_Å": {"Mo1–Cl2": 2.43, "Mo1–Cl3": 2.4, "Mo1–Cl4": 2.47, "Mo1–Cl5": 2.54, "Mo1–Cl6": 2.54}, "bader_charge_e": -1.56, "bader_charges_e": {"Mo1": 1.04, "Cl2": -0.53, "Cl3": -0.53, "Cl4": -0.53, "Cl5": -0.51, "Cl6": -0.51}, "work_function_eV": {"the_layer_alone": 5.1, "with_it": 5.49}, "wavenumbers_cm-1": "66 83 101 121 122 129 138 144 176 220 236 242 257 265 281 290 301 319", "to_the_nearest_spectators_Å": ["Cl5–H(l) 2.71", "Cl2–H(l) 2.74", "Cl6–H(l) 2.76"], "structure_Å": "Mo1 0.00 0.00 1.27; Cl2 0.08 2.43 1.41; Cl3 0.38 0.21 3.63; Cl4 2.47 0.18 1.35; Cl5 -0.14 -2.42 2.02; Cl6 -2.39 -0.26 2.08; Mo(s) -1.55 0.86 -1.51; Mo(s) 0.42 -0.99 -1.53; Mo(s) 1.33 1.42 -0.65; Mo(s) -1.64 -1.68 0.11; Mo(s) -0.52 3.40 -0.82; Mo(s) 3.41 -0.41 -0.86; Mo(s) 4.31 2.06 -0.05; Mo(s) 0.44 -3.61 0.01; Mo(s) -3.67 0.20 0.03; H(l) 1.69 -4.26 1.26; H(l) -1.15 4.68 0.44; H(l) -4.53 1.27 1.27"}, "doubts": ["Some of these results are doubtful; see the notes after them."], "notes_on_the_results": {"doubts": ["On PET-MAD 19 of 56 starts of MoCl5* broke up, so it may split where it reaches the slab, as most of those starts put it in a ready hole in the layer. Its state is only the lowest that stayed whole.", "In rev-vdW-DF2 2 of 6 starts of MoCl5* on the clean face didn't stay as they were. The lowest of those became MoCl* + 4 Cl*, 2.03 eV below the given state, which may be short-lived.", "On PET-MAD 99 of 112 starts of MoCl5* on the clean face broke up, so it may split as it lands. Its state is only the lowest that stayed whole."]}, "run_times": ["a search for a fragment's layers with the learned potential PET-MAD (92 atoms): 1,230 s on 16 vCPUs (AMD EPYC).", "anneals by molecular dynamics, and relaxations with a learned potential, and not DFT (78 atoms): 112 s on one shared H100.", "relaxations with a learned potential, and not DFT, 2 runs (78 to 84 atoms): 1 to 2 s each on one shared H100.", "rev-vdW-DF2 relaxation of a slab in our DFT code, 11 runs (78 to 84 atoms): 66 to 561 s each on 16 vCPUs (AMD EPYC, Intel Xeon).", "rev-vdW-DF2 single point on a slab in our DFT code, with a search for lower electronic states, 7 runs (78 to 84 atoms): 27 to 1,180 s each on 16 vCPUs (AMD EPYC, Intel Xeon).", "a search for a fragment's poses with the learned potential PET-MAD (72 atoms): 1,555 s on 16 vCPUs (AMD EPYC).", "a search for a fragment's poses among spectators with the learned potential PET-MAD (84 atoms): 743 s on 16 vCPUs (Intel Xeon).", "a search for spectators' places around a held fragment with the learned potential PET-MAD (84 atoms): 94 s on 16 vCPUs (Intel Xeon).", "r²SCAN+rVV10 single point on a slab in our DFT code, with a search for lower electronic states, 4 runs (78 to 84 atoms): 158 to 4,557 s each on 16 vCPUs (AMD EPYC, Intel Xeon).", "optB88-vdW single point on a slab in our DFT code, with a search for lower electronic states, 4 runs (78 to 84 atoms): 53 to 386 s each on 16 vCPUs (AMD EPYC, Intel Xeon).", "RPBE single point on a slab in our DFT code, with a search for lower electronic states, 4 runs (78 to 84 atoms): 73 to 373 s each on 16 vCPUs (AMD EPYC, Intel Xeon).", "rev-vdW-DF2 force constants of an adsorbate by finite differences in our DFT code (84 atoms): 691 s on 16 vCPUs (Intel Xeon).", "rev-vdW-DF2 relaxation with a molecule's height held in our DFT code, with the learned potential PET-MAD choosing the steps, 2 runs (84 atoms): 246 to 602 s each on 16 vCPUs (AMD EPYC, Intel Xeon)."]}